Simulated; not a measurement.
{"formula": "Na2RuH6", "space_group": "Cmcm", "property": "band gap", "method": {"name": "HSE06, without phonons or spin–orbit coupling, but for the values that name the coupling", "program": "dft", "known_error": "In our tests on 13 compounds of Ru, Rh or Os without moments, to which it gave under 2.3 eV, HSE06's gap was always wider than the measured one, by 0.35 eV on average."}, "notes": ["HSE06's band edges were sought on its k-mesh, at points where the ground state's bands lie at or near their edges, and where its own levels pointed to a narrower gap. So a place that symmetry doesn't fix is usually taken from those bands, and is only rough.", "Coordinates of k are in the reciprocal axes of the conventional cell."], "structure": {"cell": {"a": 5.296, "b": 9.761, "c": 6.037}, "sites": [["Na", "8f", 0, 0.1555, 0.0029], ["Ru", "4c", 0, 0.4498, 0.25], ["H", "8f", 0, 0.4116, 0.5502], ["H", "8g", 0.1898, 0.3123, 0.25], ["H", "8g", 0.2081, 0.0083, 0.25]], "relaxed_in": "r²SCAN", "starting_structure": "a calculated one from the Alexandria database"}, "values": {"band_gap_eV": 1.69, "gap_type": "indirect", "valence_top_at": "near k = (0.21, 0, 0)", "conduction_bottom_at": "zone-boundary point k = (0, 1, 0)", "least_direct_gap_eV": 1.74, "least_direct_gap_at": "Γ", "band_gap_with_spin_orbit_eV": 1.68}, "ground_state": {"method": "r²SCAN", "program": "dft", "energy_above_hull_meV_per_atom": 67, "band_gap_eV": 0.85, "magnetic_order": "none"}, "notes_on_the_results": {"notes": ["The gap with spin–orbit coupling is HSE06's, less the 0.01 eV that the coupling takes from the gap in r²SCAN on this structure."]}, "run_times": {"this_property": ["HSE06 single point with band energies (18 atoms, 90 k-points, bands at 7 k-points): 16 s on 16 vCPUs (Intel Xeon).", "r²SCAN+SOC single point with band energies (18 atoms, 90 k-points, with a search for the band edges over many further k-points): 8 s on 16 vCPUs (Intel Xeon).", "Together these used 6.4 vCPU-minutes.", "Of these, the runs added for a study of the band edges with spin–orbit coupling (methods run: r²SCAN+SOC) used 2.1 vCPU-minutes.", "A calculation may also rest on runs that weren't added for it."]}}